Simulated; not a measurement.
{"property": "XPS core-level shifts at a defect", "host": "monoclinic HfO₂", "formula": "HfO2", "space_group": "P2_1/c", "defect": "N on a site of O next to a vacancy of O", "symbol": "N_O–v_O(-1)", "charge": -1, "series": ["Core-level shifts of N in monoclinic HfO₂", "Core-level shifts of the host's atoms around a guest on a site of O next to a vacancy of O in monoclinic HfO₂"], "method": "Every value is calculated by DFT, and not measured, in the plane-wave PAW program VASP 6.6.1. The cell has 144 sites, on a lattice from r²SCAN in our DFT code, with one mean-value k-point, a cutoff of 410 eV and the PAW files Hf_sv_GW, N and O. The start is the lowest state of this charge in an earlier search of many sites, shapes and spins, in r²SCAN and HSE06. Its relaxation is in the meta-GGA r²SCAN, as a closed shell. That state's bonds, charges and core levels are used to choose at most three atoms, within 5.5 Å of the defect. On that structure, r²SCAN, the screened hybrid HSE06 and the GGA PBEsol give each one's binding energy as the difference of two total energies (ΔSCF), without and with a whole core hole. Its electron leaves the cell, the valence electrons relax, and the atoms and the other core electrons are held. The hole has no spin, and there is no spin–orbit coupling. Such an energy holds a constant of the PAW file, so only its shift is given, from a reference in the same supercell. Our own code aligns each cell with the perfect one by its far atoms' core levels, and takes out the potential of a charged defect's images, as Kumagai and Oba's point charges (Phys. Rev. B 89, 195205) in the crystal's calculated static permittivity. Bader charges are from critic2, with the smooth valence density summed in the whole density's basins, so they can differ from all-electron ones. The warm-ups start from neutral atoms' density, which in a charged cell draws a harmless warning from VASP's mixer (BRMIX).", "definitions": "A positive shift is to a higher binding energy. It's that between two peaks of one sample, with one Fermi level, in the limit of few defects. A defect that moves the Fermi level also moves all the peaks together, which isn't counted. A charged defect's own potential is counted, with no screening by free carriers or by a nearby defect of the other sign. The initial-state part is from the Kohn–Sham core level in the ground state, and the screening part is the rest, which is negative where the electrons screen the hole better than at the reference. The final state is the one that an SCF with a closed shell reached, and there are no satellites, widths or intensities. Few atoms lie beside a dilute defect, so a shift doesn't show that its peak could be seen. A small v is a vacancy.", "lab_check": "This method missed its lab check, whose mark was a mean miss of 25%. On 36 shifts of a host's atom with one or two known bonds changed, r²SCAN's mean miss was 0.63 eV, or 56% of the measured shifts' mean size (59% in HSE06 and 52% in PBEsol). Of the 34 that were measured at 0.3 eV or more, it gave 33 the right sign and 1 almost no shift, but it gave the smaller shift of Si–H in silicon the wrong sign. All are lines of O, C, Si, Ge or As, so no metal's line was checked, and none was measured at a lone defect in a bulk crystal. They are of the same bond at a surface, at an interface or in a film, where its strain, screening and charge differ. Our shift was too large in 13 of the 14 where our defect was charged (mostly O–H), and too small in 15 of the 22 where it was neutral. On 6 shifts between two forms of a guest, mostly in heavily doped or implanted samples, r²SCAN's mean miss was 2.55 eV (89%), with every sign right. Most of that miss is from two shifts in SiO₂ between forms of opposite charge, which it made about 2.5 times too large.", "known_error": "In our tests in r²SCAN, a cell about twice as large moved 35 shifts at 16 charged defects by a mean 0.02 eV (1.5% of their mean size) and at most 0.08, and 12 shifts at 6 neutral ones by a mean 0.04 eV (6%) and at most 0.15, at a deep defect in silicon. A cutoff of 600 eV with harder PAW files for the light elements moved 20 shifts by a mean 0.01 eV (0.7%). Like atoms' core levels in the perfect cells differ by up to 0.04 eV, and mostly by under 0.01, so a shift of under 0.1 eV means little. Searching 61 defects again, with three times the random moves, found a lower state at 7 of their 183 stable charges (4%).", "notes": ["In our tests on a few gas molecules, this PAW file for Hf, with its frozen core, made Hf 4f shifts from the HfO₂ molecule's line about 0.3 eV (19%) larger than all-electron ΔSCF's in PySCF."], "lines": [{"line": "N 1s", "atom": "N1", "which": "the defect's own N", "neighbours_in_r²SCAN": "4 Hf at 2.08 to 2.19 Å and 2 O at 2.56 to 2.68 Å", "Bader_charge_in_r²SCAN_e": -1.73, "against": "the line of N_O(-1) in the same crystal", "shift_eV": {"r²SCAN": 0.06, "HSE06": 0.05, "PBEsol": 0.06}, "agreement_between_methods": "The three methods agree that it's within 0.1 eV of zero. They span 0.01 eV.", "parts_in_r²SCAN_eV": {"initial_state": 0.14, "screening": -0.08}, "alignment_and_images_included_in_r²SCAN_eV": -0.05, "reference_sites_in_r²SCAN": [{"neighbours": "4 Hf at 2.10 to 2.17 Å and 4 O at 2.57 to 2.70 Å", "Bader_charge_e": -1.7}]}, {"line": "Hf 4f", "atom": "Hf3", "which": "the Hf whose bonds the defect changes most, or one of several such, which is on or near a site of its own, 2.1 Å from the nearest part of the defect", "neighbours_in_r²SCAN": "5 O at 2.06 to 2.23 Å and 1 N at 2.14 Å", "Bader_charge_in_r²SCAN_e": 2.36, "against": "the line of Hf in the perfect crystal", "shift_eV": {"r²SCAN": -1.15, "HSE06": -1.18, "PBEsol": -1.03}, "agreement_between_methods": "The three methods agree on the sign. They span 0.15 eV, or 13% of their mean size.", "parts_in_r²SCAN_eV": {"initial_state": -0.69, "screening": -0.46}, "alignment_and_images_included_in_r²SCAN_eV": -0.22, "reference_sites_in_r²SCAN": [{"neighbours": "7 O at 2.04 to 2.25 Å", "Bader_charge_e": 2.65}]}, {"line": "O 1s", "atom": "O9", "which": "of the O at and around the defect, the one with the largest initial-state shift, which is on or near a site of its own, 2.6 Å from the nearest part of the defect", "neighbours_in_r²SCAN": "3 Hf at 2.02 to 2.15 Å and 1 N at 2.56 Å", "Bader_charge_in_r²SCAN_e": -1.29, "against": "the line of O on the same kind of site in the perfect crystal", "shift_eV": {"r²SCAN": -0.45, "HSE06": -0.47, "PBEsol": -0.42}, "shift_from_the_mean_line_of_all_its_sites_eV": {"r²SCAN": -0.7, "HSE06": -0.73, "PBEsol": -0.66}, "agreement_between_methods": "The three methods agree on the sign. They span 0.05 eV, or 11% of their mean size.", "parts_in_r²SCAN_eV": {"initial_state": -0.39, "screening": -0.06}, "alignment_and_images_included_in_r²SCAN_eV": -0.22, "reference_sites_in_r²SCAN": [{"share": 0.5, "neighbours": "4 Hf at 2.14 to 2.25 Å", "Bader_charge_e": -1.35, "shift_from_the_mean_eV": 0.24}, {"is_this_atom's": true, "share": 0.5, "neighbours": "3 Hf at 2.04 to 2.14 Å", "Bader_charge_e": -1.29, "shift_from_the_mean_eV": -0.24}]}], "structure_in_r²SCAN": {"shape": "One N lies on a 4-fold site of O, with 4 Hf at 2.08 to 2.19 Å and 2 O at 2.56 to 2.68 Å. A 4-fold site of O is empty, 2.50 Å from the N. The empty site of O is of kind 1 of 2, which has 4 Hf at 2.14 to 2.25 Å in the perfect crystal. The site of O that holds N is of kind 1 of 2, which has 4 Hf at 2.14 to 2.25 Å in the perfect crystal.", "largest_force_eV_per_Å": 0.02, "triplet_above_the_closed_shell_at_this_structure_and_k_point_eV": 1.63, "nearest_and_most_shifted_atoms": {"columns": "atom, x, y and z (Å from the defect's middle), Bader charge (e), and initial-state shift (eV; Hf 4f, N 1s and O 1s) from its own site in the perfect crystal, or for one of the defect's own atoms from its reference", "rows": ["N1 0.234 -1.227 0.093 -1.73 +0.14", "Hf2 0.895 0.161 1.495 +2.40 -0.89", "Hf3 -0.839 -0.259 -1.479 +2.36 -0.69", "Hf4 -1.282 -2.363 1.077 +2.60 -0.50", "Hf5 1.321 2.322 -1.070 +2.01 -0.49", "Hf6 1.299 -2.772 -1.041 +2.62 -0.35", "Hf7 -1.308 2.774 1.107 +2.46 -0.30", "O8 2.071 1.684 0.807 -1.32 -0.17", "O9 -2.118 -1.729 -0.797 -1.29 -0.39", "O10 -0.664 1.294 2.464 -1.37 -0.14", "O11 0.201 1.311 -2.671 -1.37 -0.07", "O12 0.711 -1.361 -2.538 -1.35 -0.22", "O13 0.256 3.881 0.128 -1.37 -0.12", "O14 -0.184 -1.363 2.771 -1.35 -0.25", "O15 -0.238 -3.976 -0.087 -1.36 -0.23", "O16 -2.594 0.849 -1.777 -1.31 -0.28", "O17 2.502 -4.341 -1.784 -1.30 -0.31"]}, "references": {"N_O(-1)": "One N lies on a 4-fold site of O, with 4 Hf at 2.10 to 2.17 Å and 4 O at 2.57 to 2.70 Å. The site of O that holds N is of kind 1 of 2, which has 4 Hf at 2.14 to 2.25 Å in the perfect crystal."}, "primitive_cell_Å": ["5.1136 0.0000 -0.0068", "0.0000 5.1816 0.0000", "-0.8647 0.0000 5.2237"], "supercell_matrix": [[-1, 2, -1], [1, 2, 1], [2, -1, -1]], "nearest_image_Å": 12.4}, "run_times": ["r²SCAN relaxation in VASP, with core levels and a triplet's single point, 2 runs (143 to 144 atoms): 472 to 930 s each on 16 vCPUs (AMD EPYC, Intel Xeon).", "r²SCAN relaxation of the perfect cell in VASP, with core levels and Bader charges (144 atoms): 341 s on 16 vCPUs (AMD EPYC).", "r²SCAN single point in VASP, and its Bader charges in critic2, 3 runs (143 to 144 atoms): 218 to 274 s each on 16 vCPUs (AMD EPYC, Intel Xeon).", "r²SCAN single points without a core hole and with each, in VASP, from a semilocal warm-up, 4 runs (143 to 144 atoms): 404 to 1,046 s each on 16 vCPUs (AMD EPYC).", "HSE06 single point without a core hole, in VASP, from a semilocal warm-up, 3 runs (143 to 144 atoms): 1,096 to 1,321 s each on 16 vCPUs (AMD EPYC, Intel Xeon).", "HSE06 single point with a core hole, in VASP, from a semilocal warm-up, 7 runs (143 to 144 atoms): 1,254 to 2,022 s each on 16 vCPUs (AMD EPYC, Intel Xeon).", "PBEsol single points without a core hole and with each, in VASP, from a semilocal warm-up, 4 runs (143 to 144 atoms): 370 to 680 s each on 16 vCPUs (AMD EPYC).", "PBEsol single point without a core hole, in VASP, from a semilocal warm-up (144 atoms): 222 s on 16 vCPUs (AMD EPYC)."]}